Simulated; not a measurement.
{"formula": "Li2TiCl6", "space_group": "R-3", "property": "band gap", "method": {"name": "HSE06, without phonons or spin–orbit coupling, but for the values that name the coupling", "program": "dft", "known_error": "We have no test on such crystals, and in our tests on other compounds of early transition metals HSE06 was usually wider than the measured gap, mostly an edge of absorption, by 0.4 to 1.0 eV."}, "notes": ["Coordinates of k are in the reciprocal axes of the conventional cell."], "values": {"band_gap_eV": 3.41, "gap_type": "indirect, but nearly direct", "valence_top_at": "Γ", "conduction_bottom_at": "zone-boundary point k = (0.5, 0, 0.5)", "least_direct_gap_eV": 3.44, "least_direct_gap_at": "Γ", "band_gap_with_spin_orbit_eV": 3.39}, "structure": {"cell": {"a": 6.157, "c": 17.191}, "sites": [["Li", "6c", 0, 0, 0.3324], ["Ti", "3a", 0, 0, 0], ["Cl", "18f", 0.0023, 0.3131, 0.0788]], "relaxed_in": "r²SCAN+rVV10", "starting_structure": "a calculated one, made by putting other elements into a structure from the Materials Project or the Crystallography Open Database and relaxing it with the learned potential PET-OMat"}, "ground_state": {"method": "r²SCAN+rVV10", "program": "dft", "energy_above_hull_meV_per_atom": 0, "band_gap_eV": 2.41, "magnetic_order": "none"}, "notes_on_the_results": {"notes": ["The gap with spin–orbit coupling is HSE06's, less the 0.02 eV that the coupling takes from the gap in r²SCAN on this structure."]}, "run_times": {"this_property": ["HSE06 single point with band energies (9 atoms, 4×4×4 k-mesh, bands at 2 k-points): 21 s on 16 vCPUs (Intel Xeon).", "r²SCAN single point, 2 runs (9 atoms): 9 s (4×4×4 k-mesh) and 15 s (6×6×6 k-mesh) on 4 vCPUs (Intel Xeon).", "r²SCAN single point with band energies, 3 runs (9 atoms, 4×4×4 k-mesh): from 11 s (bands at 15 k-points) to 20 s (bands at 68 k-points) on 4 vCPUs (Intel Xeon), summing to 46 s.", "r²SCAN+SOC single point with band energies (9 atoms, 4×4×4 k-mesh, with a search for the band edges over many further k-points): 8 s on 16 vCPUs (Intel Xeon).", "Together these used 12 vCPU-minutes.", "Of these, the runs added for a study of the band edges with spin–orbit coupling (methods run: r²SCAN, r²SCAN+SOC) used 6.8 vCPU-minutes.", "A calculation may also rest on runs that weren't added for it."]}}